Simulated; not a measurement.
{"formula": "LaAgTiO4", "space_group": "P4/nmm", "property": "elastic stiffness", "method": {"name": "r²SCAN, from the stresses under strains of about 1% with the atoms relaxed, at 0 K", "program": "dft", "known_error": "In our tests of r²SCAN on semiconductors and insulators without moments, the bulk modulus was typically 6% from the measured one (167 crystals), and the shear modulus 4%, mostly too high (57)."}, "notes": ["The constants are the independent ones, in Voigt's notation, with x along a and y in the plane of a and b.", "The remaining notes are on the crystal's structure and ground state.", "r²SCAN puts Cu's and Ag's filled d levels too high, so such a compound's gap is typically 0.8 to 1.5 eV too narrow, and can close."], "values": {"bulk_modulus_GPa": null, "shear_modulus_GPa": null, "young_modulus_GPa": null, "poisson_ratio": null, "elastically_stable": false, "elastic_constants_GPa": {"C11": 219, "C12": 81.3, "C13": 108, "C33": 141, "C44": -20.5, "C66": 70.5}, "density_g_per_cm3": 6.37}, "structure": {"origin_choice": 2, "cell": {"a": 3.717, "c": 13.532}, "sites": [["Ag", "2c", 0.25, 0.25, 0.0759], ["La", "2c", 0.25, 0.25, 0.3923], ["Ti", "2c", 0.25, 0.25, 0.7739], ["O", "2c", 0.25, 0.25, 0.5692], ["O", "2c", 0.25, 0.25, 0.9046], ["O", "4f", 0.75, 0.25, 0.2649]], "relaxed_in": "r²SCAN", "starting_structure": "a measured one from the Crystallography Open Database"}, "ground_state": {"method": "r²SCAN", "program": "dft", "energy_above_hull_meV_per_atom": 83, "magnetic_order": "none"}, "notes_on_the_results": {"notes": ["The crystal is mechanically unstable, and has no moduli: the strain ε₄ lowers its energy."]}, "run_times": {"this_property": ["r²SCAN relaxation in a fixed cell for the elastic constants, 4 runs (14 atoms, 128 k-points): from 11 s (5 steps) to 24 s (7 steps) on 16 vCPUs (AMD EPYC), summing to 70 s.", "r²SCAN relaxation in a fixed cell for the elastic constants (14 atoms, 128 k-points, 4 steps): 12 s on 4 vCPUs (AMD EPYC).", "Together these used 19 vCPU-minutes."]}}